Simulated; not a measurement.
{"material": "amorphous Hf₆₀Y₃₀Al₁₀ oxynitride with 50% N", "nominal_atomic_percent": {"Al": 4.1, "Hf": 24.59, "N": 29.51, "O": 29.51, "Y": 12.3}, "how_its_cells_were_made": "The learned potential PET-MAD-S 1.6 cooled 6 melts of about 101 atoms (starting temperature 4400 to 4500 K) at 97 to 99 K/ps, with its pressure corrected to DFT's, to 45% of their starting temperature, and then to 300 K in a few ps. VASP, in r²SCAN+rVV10 without spin, then relaxed each glass's atoms and volume at 0 K. Springs kept the hot anions from pairing. So fast a quench leaves more disorder than a real glass has, and the composition may really crystallise or unmix.", "cell": "Number 1 of 6. One cell's values scatter about the glass's.", "atoms_in_the_cell": {"Al": 4, "Hf": 25, "N": 30, "O": 29, "Y": 12}, "structure": {"method": "A learned potential's quench, last relaxed in r²SCAN+rVV10 by our DFT code.", "cubic_cell_side_angstrom": 11.112, "positions_angstrom": {"Al": [[0.61, 6.76, 3.39], [1.59, 6.6, 7.37], [3.15, 2.85, 1.44], [0.4, 9.11, 5.52]], "Hf": [[10.77, 0.06, 8.52], [2.63, 4.87, 10.46], [3.62, 10.71, 9.85], [8.81, 6.0, 2.15], [5.95, 10.44, 1.5], [8.22, 4.38, 4.88], [5.71, 5.81, 0.63], [5.71, 8.5, 7.38], [8.61, 3.72, 10.95], [5.29, 4.53, 3.32], [3.28, 8.15, 1.71], [3.84, 7.6, 9.72], [9.39, 0.79, 0.76], [9.26, 7.21, 6.63], [7.96, 2.86, 7.46], [7.21, 0.24, 9.74], [0.83, 2.42, 10.7], [5.44, 0.98, 7.19], [8.15, 10.26, 6.42], [1.94, 4.03, 5.01], [3.38, 7.14, 5.08], [2.71, 2.48, 8.18], [0.02, 1.62, 5.53], [0.92, 9.57, 0.01], [10.99, 3.81, 2.5]], "N": [[6.49, 3.27, 4.21], [1.02, 10.81, 5.21], [3.74, 6.48, 0.46], [9.82, 0.5, 2.76], [0.6, 1.79, 8.8], [2.16, 6.65, 9.16], [8.94, 3.84, 8.97], [8.97, 4.1, 2.93], [3.54, 0.71, 8.12], [2.92, 2.33, 10.66], [6.7, 10.36, 7.96], [7.46, 8.24, 6.33], [10.23, 2.79, 0.74], [5.04, 8.77, 2.4], [9.31, 11.05, 9.84], [7.18, 4.62, 6.88], [2.97, 9.12, 11.04], [7.85, 10.27, 0.87], [0.79, 4.37, 9.84], [10.92, 6.14, 7.4], [5.34, 0.16, 10.81], [4.59, 8.58, 5.72], [4.71, 3.91, 1.35], [8.68, 5.83, 0.14], [4.12, 9.25, 8.54], [1.38, 2.8, 6.52], [9.43, 3.02, 5.88], [6.54, 1.93, 8.71], [2.74, 5.59, 6.26], [0.72, 2.49, 3.83]], "O": [[6.27, 7.34, 10.51], [5.08, 6.06, 4.71], [9.73, 0.48, 6.82], [1.74, 8.14, 6.27], [7.2, 1.08, 6.01], [1.37, 9.35, 2.02], [4.35, 2.71, 6.64], [5.26, 6.65, 8.2], [2.35, 7.14, 3.32], [10.84, 6.13, 2.01], [6.11, 0.73, 2.85], [1.23, 10.07, 9.15], [8.59, 6.37, 4.76], [7.93, 10.1, 4.39], [6.57, 5.91, 2.45], [10.07, 9.05, 6.59], [10.57, 8.26, 10.98], [10.9, 8.11, 4.19], [8.83, 7.3, 8.72], [3.11, 1.37, 2.42], [0.48, 0.39, 0.52], [3.57, 3.67, 3.98], [0.58, 5.18, 4.15], [4.46, 0.16, 5.57], [1.71, 3.89, 1.32], [6.5, 4.45, 10.48], [8.2, 7.93, 2.23], [7.67, 1.92, 0.18], [3.87, 4.1, 8.96]], "Y": [[1.16, 0.36, 2.84], [4.56, 1.62, 4.09], [10.9, 3.89, 7.83], [5.3, 2.6, 10.55], [7.92, 1.38, 3.86], [10.75, 6.39, 9.76], [6.54, 7.91, 4.16], [2.97, 10.14, 6.61], [8.31, 8.27, 10.94], [9.45, 9.46, 3.01], [4.87, 4.8, 6.89], [7.31, 5.77, 8.92]]}}, "density": {"method": "The volume that VASP's r²SCAN+rVV10 gave after the learned potential's quench.", "known_error": "It was 4% from the measured density (root mean square) in 45 oxide glasses and dense films.", "g_per_cm3": 7.89}, "thermal_conductivity": {"method": "Calculated by the harmonic theory of Allen and Feldman, in r²SCAN+rVV10 without spin, by our plane-wave PAW DFT code. That relaxed the cell's atoms again at its volume, to 0.003 eV/Å, and found its force constants by perturbation theory, at 500 eV and Γ. They were interpolated to 4×4×4 wavevectors, with the long-ranged forces of the Born charges. A mode's diffusivity sums its couplings to the others by the heat flux, and we gave that sum's delta function a Gaussian's standard deviation of 1.1 meV, which is four spacings of the lower half of the modes. The modes have Bose–Einstein statistics, and the structure is frozen at every temperature. Anharmonicity, the long free paths of sound waves, any electrons' heat and a film's interfaces are left out.", "known_error": "It usually reads low, and it failed its check on films. For about 55 bulk oxide glasses at room temperature, it gave a median 0.8 of the measured value, and 0.65 to 1.1 for eight in ten. About a quarter of those were measured as diffusivities, which we multiplied by our own heat capacities. For 19 oxide and nitride films the median was 0.8 too, but that range was 0.5 to 1.6, and it predicted the changes between one laboratory's films no better than assuming none. In–Zn and In–Ga–Zn oxides read 0.45 to 0.75, and no oxide of Hf or Zr could be checked. Other temperatures are nearly unchecked, and the cold values can be much lower still, as Si₃N₄'s was at 100 K.", "at_300_k_w_per_m_k": 0.771, "along_x_y_and_z_at_300_k_w_per_m_k": [0.794, 0.786, 0.735], "by_temperature_w_per_m_k": {"100 K": 0.411, "150 K": 0.543, "200 K": 0.643, "250 K": 0.717, "300 K": 0.771, "400 K": 0.841, "500 K": 0.88, "600 K": 0.904}}, "dielectric_response": {"method": "Perturbation theory in r²SCAN+rVV10 by our DFT code, on a shifted 2×2×2 mesh, with the ions' part from the harmonic modes at Γ. One soft mode can dominate that part in a cell.", "known_error": "These weren't themselves checked against measurements. In 356 oxide cells both constants were a median 2% above those of a method in VASP, whose static constant erred by about 25% against measured oxides. That one was 1.6 to 1.8 times too high for five of nine films with much La or Zr, and only 0.4 to 0.6 of the four highest measured constants, those of Nb₂O₅, SrTa₂O₆, LaLuO₃ and a bismuth borate.", "electronic_dielectric_constant": 5.48, "static_dielectric_constant": 22.4, "mean_born_charges_e": {"Al": 2.86, "Hf": 4.49, "N": -3.2, "O": -2.54, "Y": 3.84}}, "run_times": ["r²SCAN+rVV10 relaxation, perturbation theory with a field and Allen–Feldman sums in our DFT code (100 atoms): 1,048 s on 16 vCPUs (AMD EPYC)."]}